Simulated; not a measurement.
{"formula": "CuAlTe2", "space_group": "I-42d", "property": "point defect", "of": {"defect": "interstitial Te"}, "method": {"name": "HSE06 supercell at one k-point, with the atoms held where r²SCAN+rVV10 left them after a search in PBEsol, and corrected for its size", "program": "VASP 6.6.1, with our DFT code for the band gap and the permittivities, and pydefect 0.10.1 for the correction", "known_error": "This sort of defect wasn't checked systematically, but donors' levels deeper than 0.1 eV were 0.3 eV from measured ones on average, and anion vacancies' 0.5 eV."}, "notes": ["Charges from +2 to −2 were calculated, in a supercell of 48 atoms whose images lie 11.2 Å apart. There, at one mean-value k-point, away from Γ, VASP relaxed 17 defect structures with PBEsol, and then, with r²SCAN+rVV10, the best at each charge that the defect held. A relaxation stops, often at its first step in the second functional, once it is predicted to gain under 4 meV more in the first or 8 meV in the second, and that gain is counted. One that runs out of steps may have up to 50 meV left. The size correction (after Kumagai and Oba) uses a static permittivity of 9.9 to 10.3 by axis.", "Each charge's spin was chosen in PBEsol, at a k-point that splits degenerate levels, so a higher one may be the true one. Only its likeliest places were calculated, so a lower one may have been missed. Only the nearest neighbours are listed, so longer bonds may be left out.", "The remaining notes are on the crystal's structure and ground state.", "r²SCAN+rVV10 puts Cu's and Ag's filled d levels too high, so such a compound's gap is typically 0.6 to 1.1 eV too narrow, and can close.", "With spin–orbit coupling a gap in r²SCAN+rVV10 is usually too narrow, so it needn't be nearer the real one than the gap without."], "caution": "Some of these results are doubtful; see the notes after them.", "values": {"host_band_gap_eV": 2.26, "stable_charges": [0, -1, -2], "transition_levels": [{"charges": "0/-1", "above_valence_band_eV": 1.63, "below_conduction_band_eV": 0.63}, {"charges": "-1/-2", "above_valence_band_eV": 1.7, "below_conduction_band_eV": 0.56}]}, "structure": {"cell": {"a": 6.014, "c": 11.955}, "sites": [["Cu", "4a", 0, 0, 0], ["Al", "4b", 0, 0, 0.5], ["Te", "8d", 0.2408, 0.25, 0.125]], "relaxed_in": "r²SCAN+rVV10", "starting_structure": "a calculated one from the Materials Project"}, "ground_state": {"method": "r²SCAN+rVV10", "program": "our DFT code", "energy_above_hull_meV_per_atom": 0, "magnetic_order": "none"}, "notes_on_the_results": {"notes": ["VASP then ran HSE06 on five of the defect's structures and on the perfect cell, with the atoms held. Those are the states that were stable in r²SCAN or might become so, and the hybrid hasn't tested any other charge. The valence-band top is the perfect cell's highest level, moved by r²SCAN's step from its k-point to the true top, and the gap of 2.3 eV is HSE06's by our DFT code. These values leave out spin–orbit coupling, which narrows the ground state's gap by 0.16 eV.", "As the Fermi level rises through the gap, the defect's charge goes from 0 to −1, then −2. (0/−1) lies 1.63 eV above the valence-band top and 0.63 eV below the conduction-band bottom. (−1/−2) lies 1.70 eV above the valence-band top and 0.56 eV below the conduction-band bottom. No positive state was found to be stable in the gap (though the crossing (+1/0) lies only 0.13 eV inside the valence band).", "Counting from the valence-band top, the study from r²SCAN+rVV10's energies, in the same gap, has (+1/0) at 0.08 eV; (0/−1) at 1.49 eV; (−1/−2) at 1.86 eV.", "At a charge of −2, it has 1 Cu at 2.52 Å, 3 Al at 2.58 to 3.00 Å and 1 Te at 3.08 Å, and one Te atom has moved 1.1 Å away from it. At a charge of −1, with one unpaired electron and 60% of the atoms' spin on one Al, one Cu and one Te, it has 2 Al at 2.58 to 2.93 Å and 2 Te at 2.85 to 2.96 Å, and one Al atom has moved 1.3 Å away from it. At a charge of 0, it has 2 Al at 2.50 to 2.85 Å and 1 Te at 2.75 Å, and one Te atom has moved 1.1 Å away from it.", "The charge −1 is stable by only 0.04 eV, which is within this method's error, so it may not be stable at all."]}, "run_times": {"this_property": ["Our DFT code, r²SCAN single point, 2 runs (8 atoms): 8 s (75 k-points) and 12 s (200 k-points) on 4 vCPUs (AMD EPYC).", "Our DFT code, r²SCAN single point with band energies, 3 runs (8 atoms): from 6 s (5×5×5 k-mesh, bands at 4 k-points) to 10 s (75 k-points, bands at 49 k-points) on 4 vCPUs (AMD EPYC), summing to 23 s.", "Our DFT code, HSE06 single point with band energies (8 atoms, 75 k-points, bands at 4 k-points): 73 s on 16 vCPUs (AMD EPYC).", "Our DFT code, r²SCAN DFPT Γ-point phonons, permittivity and Born charges with their ground state (8 atoms, 75 k-points, 7×7×7 k-mesh for the density and further k-points of its own for the field's response): 46 s on 16 vCPUs (AMD EPYC).", "pydefect, finite-size charge corrections, 23 runs: 2 to 3 s each on 4 vCPUs, summing to 58 s.", "Its runs, timed or not, include those on the perfect crystal, and the semilocal search for the defect's structures."]}}